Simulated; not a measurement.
{"formula": "SrLaPSe", "space_group": "R3m", "property": "dielectric response", "method": {"name": "r²SCAN perturbation theory for the field, and r²SCAN+rVV10 finite displacements for the vibrations, at 0 K", "program": "dft", "known_error": "In our tests against measurements, in r²SCAN, electronic permittivities of main-group and closed-shell compounds were typically 4% too high (65 crystals), and static ones under 20 were 4% off (85, mostly measured at room temperature)."}, "notes": ["In our tests on crystals that have gaps under 1.5 eV and no Pb or Bi, the electronic permittivity was up to 40% off.", "The indices and the reflectance, at normal incidence, hold well below the gap and above the vibrations, and the polarisability is by Clausius and Mossotti's relation. A single permittivity is a mean over directions, and the single index and the reflectance follow from the mean electronic permittivity. The principal indices are listed lowest first, and the birefringence is their spread.", "Tensors have x along a and y in the plane of a and b, and a Born tensor is that of the atom at its site's listed position, with a row for each direction of the field.", "The listed frequencies are harmonic, at Γ and transverse, with each degenerate set given once. Stability away from Γ wasn't calculated.", "The static permittivity is for a cell that keeps its shape, so it leaves out any part from a piezoelectric strain.", "The remaining notes are on the crystal's structure and ground state.", "The gap in r²SCAN+rVV10 is typically 20 to 30% too narrow, by our tests."], "caution": "Some of these results are doubtful; see the notes after them.", "structure": {"cell": {"a": 4.346, "c": 21.43}, "sites": [["Sr", "3a", 0, 0, 0], ["La", "3a", 0, 0, 0.4901], ["P", "3a", 0, 0, 0.7523], ["Se", "3a", 0, 0, 0.2444]], "relaxed_in": "r²SCAN+rVV10", "starting_structure": "a calculated one from the Alexandria database"}, "values": {"static_permittivity": 17.6, "electronic_permittivity": 7.36, "ionic_permittivity": 10.3, "refractive_index": 2.71, "principal_refractive_indices": [2.596, 2.77, 2.77], "birefringence": 0.174, "reflectance_below_the_gap": 0.213, "electronic_polarisability_Å3_per_formula_unit": 19.0, "static_permittivity_tensor": [[19.2, 0, 0], [0, 19.2, 0], [0, 0, 14.4]], "electronic_permittivity_tensor": [[7.67, 0, 0], [0, 7.67, 0], [0, 0, 6.74]], "born_charges_e": [{"site": "Sr", "mean": 2.5, "tensor": [[2.28, 0, 0], [0, 2.28, 0], [0, 0, 2.94]]}, {"site": "La", "mean": 3.84, "tensor": [[4.35, 0, 0], [0, 4.35, 0], [0, 0, 2.82]]}, {"site": "P", "mean": -3.58, "tensor": [[-3.9, 0, 0], [0, -3.9, 0], [0, 0, -2.93]]}, {"site": "Se", "mean": -2.76, "tensor": [[-2.73, 0, 0], [0, -2.73, 0], [0, 0, -2.84]]}], "infrared_active_frequencies_cm-1": [97, 123, 140, 169, 208, 248], "permittivity_that_each_adds": [0.97, 2.89, 1.97, 0.01, 3.85, 0.58], "other_optical_frequencies_cm-1": [], "highest_polar_longitudinal_frequency_cm-1": 289}, "ground_state": {"method": "r²SCAN+rVV10", "program": "dft", "energy_above_hull_meV_per_atom": 65, "magnetic_order": "none"}, "notes_on_the_results": {"notes": ["The least direct gap is only 1.48 eV in r²SCAN+rVV10, whose gaps are usually too narrow, so the electronic permittivity and the figures that grow with it may be too large. In our tests r²SCAN's ε∞ was 7% above measurement in GaAs, but 29% in Cu₂O, whose band edge has d states.", "Of the 10.3 that the ions add to the mean permittivity, 3.85 comes from the vibration at 208 cm⁻¹ (kinetic energy 90% P), 2.89 from that at 123 cm⁻¹ (67% Se and 31% Sr) and 1.97 from that at 140 cm⁻¹ (69% Se and 21% Sr). The lowest vibration that adds 0.1 or more is at 97 cm⁻¹ (51% La and 40% Sr), and adds 0.97. The polar vibrations' mean frequency, weighted by what each adds and taken over inverse squares, is 144 cm⁻¹.", "The lowest optical vibration's kinetic energy is 51% La and 40% Sr, and the highest one's 90% P."]}, "run_times": {"this_property": ["r²SCAN+rVV10 finite-difference Γ-point phonons with their ground state (4 atoms, 196 k-points): 20 s on 16 vCPUs (Intel Xeon).", "r²SCAN DFPT permittivity and Born charges with their ground state (4 atoms, 196 k-points, further k-points of its own for the field's response): 64 s on 4 vCPUs (Intel Xeon).", "Together these used 9.6 vCPU-minutes."]}}